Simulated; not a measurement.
{"formula": "Ba5Ru2O9Cl2", "space_group": "P6_3/mmc", "property": "effective masses", "method": {"name": "r²SCAN without spin–orbit coupling or phonons, as the bare bands' conductivity masses, averaged over each edge's carriers at 300 K", "program": "The DFT code and BoltzTraP2 26.3.1"}, "notes": ["A carrier's mass is the harmonic mean over directions.", "The distance to the next band is the least at one k-point, among the states within 0.1 eV of the edge.", "The masses are averaged over magnetic domains.", "The moments are held in their order, which a real crystal may have lost at 300 K. Another order, even of nearly the same energy, can halve or double a heavy mass.", "Values are capped at 50 mₑ. A heavier mass is only rough, and the interpolation's noise can make it far too light.", "The remaining notes are on the crystal's structure and ground state.", "A non-collinear magnetic order, of which none was calculated, may be lower.", "r²SCAN can choose the wrong magnetic order, or give one to a crystal that really has none."], "caution": "Some of these results are doubtful; see the notes after them.", "values": {"electron_mass_mₑ": 3.7, "electron_masses_by_direction_mₑ": {"in the ab plane": 2.5, "along c": "over 50"}, "electron_density_of_states_mass_mₑ": 4.4, "effective_density_of_conduction_states_at_300_K_per_cm3": 2.3e+20, "distance_to_the_next_conduction_band_of_its_spin_eV": 0.0, "hole_mass_mₑ": 9.9, "hole_masses_by_direction_mₑ": {"in the ab plane": 6.6, "along c": "over 50"}, "hole_density_of_states_mass_mₑ": 14, "effective_density_of_valence_states_at_300_K_per_cm3": 1.3e+21, "distance_to_the_next_valence_band_of_its_spin_eV": 0.0}, "structure": {"cell": {"a": 5.833, "c": 25.083}, "sites": [["Ba", "2c", "1/3", "2/3", 0.25], ["Ba", "4f", "1/3", "2/3", 0.0828], ["Ba", "4f", "1/3", "2/3", 0.6709], ["Ru", "4e", 0, 0, 0.1941], ["O", "6h", 0.8491, 0.6982, 0.25], ["O", "12k", 0.1599, 0.3198, 0.1562], ["Cl", "4f", "1/3", "2/3", 0.5458]], "relaxed_in": "r²SCAN", "starting_structure": "a measured one from the Crystallography Open Database"}, "ground_state": {"method": "r²SCAN", "program": "dft", "energy_above_hull_meV_per_atom": 0, "magnetic_order": "antiferromagnetic"}, "notes_on_the_results": {"notes": ["Electrons: 2.52 mₑ in the ab plane and 87 along c, with a harmonic mean of 3.73. Their density-of-states mass, with all bands and valleys, is 4.44 mₑ. At the edge's own wavevector, the next band of its spin lies 0.01 eV higher. Among the states within 0.1 eV of the edge, that vertical distance falls to zero.", "Holes: 6.59 mₑ in the ab plane and 1200 along c, with a harmonic mean of 9.85. Their density-of-states mass, with all bands and valleys, is 14.0 mₑ. Four bands of one spin meet at the edge, to within 5 meV.", "The gap of these bands, 1.51 eV, is well under HSE06's, 2.82, so their edges may be other states than the real ones, or have other shapes.", "The magnetic cell is twice as large as the crystal's primitive cell. That folds the bands, so the next band can be the same one, brought from another wavevector.", "The remaining notes are on the crystal's structure and ground state.", "Without a U, the gap in r²SCAN of a compound with moments on an open d shell can be several times too narrow.", "The ground state leaves out spin–orbit coupling, which is strong on Ru, and can change or remove the moments, and with them the order and any gap."], "on_the_method": {"known_error": "We have no test on magnets or on bands as narrow as its electrons' and holes', whose masses depend strongly on the functional, and whose real carriers often hop as small polarons."}}, "run_times": {"this_property": ["r²SCAN single point with band energies, 8 runs (72 atoms, 30 k-points, spin-polarised): from 53 s (bands at 1 k-point) to 9.9 min (bands at 160 k-points) on 16 vCPUs (AMD EPYC), summing to 47 min.", "BoltzTraP2, band interpolation and Boltzmann transport (72 atoms, 48 bands, 144 irreducible k-points): 5 s on 4 vCPUs (AMD EPYC).", "Together these used 12 vCPU-hours."]}}